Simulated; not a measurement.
{"what": "the O 1s and Si 2p XPS lines at a defect", "defect": "one of the stack's own Si–Si bonds", "passivant": "H and OH", "place": "1.2 Å into the Si from interface 1, Si(001) under nitrided SiO₂", "stack": "nitrided SiO₂ on Si(001)", "series": ["XPS lines: the passivants of one bond (at Si128–Si129, one of the stack's own Si–Si bonds) in a stack of nitrided SiO₂ on Si(001), by the passivant"], "model": "The clean cell has 262 atoms and is 12.2 × 12.2 Å in the plane. It repeats 18 Å of Si and 12 Å of amorphous SiO₂, with no vacuum. In the plane the Si has r²SCAN's lattice constant (a = 5.444 Å). The film is one small, fully bonded network of about 2.3 g/cm³, which stands in for the glass. It has six N atoms near interface 1 and three near interface 2, but its band edges and permittivity are taken as the pure oxide's. The channel's atoms with one, two and three bonds to O or N number 4, 4 and 2 at interface 1, and 4, 6 and 1 at interface 2. The cell is one of 48 networks that were annealed by switching bonds under a model of springs, with five H atoms on chosen sorts of site. The learned potential PET-MAD relaxed the lowest, and r²SCAN chose among eight for a low energy, a clean gap, a small field in the channel and a usual density. The cell was aged until 47 anneals and pushes with PET-MAD proposed nothing that r²SCAN put 0.01 eV lower. r²SCAN then relaxed its atoms and its period. A real interface has many local structures, and this is only one.", "method": "XPS binding energies by ΔSCF in VASP 6.6.1, with plane waves to 420 eV and PAW potentials, in the screened hybrid HSE06, the meta-GGA r²SCAN and the GGA PBEsol, each self-consistent. A binding energy is the total energy with one core electron taken from one atom, less the ground state's, with the atoms held. The valence electrons relax about the hole. The hole is spherical and has no spin, and the other core electrons are frozen, so there are no multiplets, spin–orbit splittings, satellites or widths. The structures were relaxed beforehand in our DFT code's HSE06. The runs have the one k-point (¼, ¼, ¼). The electron leaves the cell, and the hole's periodic images are removed by this study's own solution of Komsa and Pasquarello's model, with the layers' calculated optical permittivities. That leaves a lone hole at its nearest interface, with the thick layer on each side going on for ever, and with any layer of under 8.5 Å between them as it is. No layer has free carriers. The defect has the lowest form that a search found near its site, from starts that were built by rule or proposed by learned potentials. It's named as it was built, and its bonds show what it became. Only a few of the added and near atoms have a hole. Most near ones were picked for a bond to an added atom or for the largest change of their potential in our DFT code, so they aren't typical. Each charge has the spin that a search for lower electronic states found in our DFT code, and keeps it with the hole. Of the charges that stayed at the defect, those given are up to three that HSE06 has lowest as the Fermi level crosses the gap of Si, with the one at its top, and the neutral one of a bare O vacancy. None under −4 was tried, and those over +4 only for some impurities and added protons. The defect's own images are removed by that model too, with static permittivities, and its cell is lined up with the clean stack at the far atoms. The PAW files are H, N, O and Si_GW. VASP's warning from BRMIX comes once, as a charged cell's run starts from neutral atoms' densities, and is harmless there. Where mixing didn't settle, a run went on by direct minimisation, and any error from FEXCP is that first try's.", "known_errors": "Against measurements, this study's HSE06 values (r²SCAN's at metals) were off on average by 0.32 eV (28.4%) in 55 shifts of atoms at interfaces or defects (with the right sign in 50 of the 51 of 0.3 eV or more), 0.33 eV (12.1%) in 16 shifts between layers (with the right sign in 16 of the 16 of 0.3 eV or more) and 0.42 eV (42% of a typical shift of 1 eV) in 38 lines counted from another element's or from a metal's Fermi level. Our marks are 25% with nine right signs in ten for each of the first two groups, and 0.5 eV for the third. By those, the first misses. Without GeO₂'s values, whose miss led us to change Ge's PAW file, the first group was 0.29 eV (26.6%) off, and the first misses. 49 more measured values have no calculated one. A measured peak's assignment to a bonding is itself often inferred, and some were measured on another shell, as Ga's and Ge's 3d. Of the shifts in the first two groups, O's 12 were 0.50 eV (32.1%) off; Si's 36 were 0.20 eV (10.8%) off. As a test of the frozen core, HSE06's shifts between gas molecules were set against all-electron ΔSCF in PySCF: O 1s was, on average over 15 shifts, 0.02 eV (1%) off; Si 2p was, on average over 5 shifts, 0.26 eV (12%) too large. In r²SCAN, a cell of twice the area moved six shifts in three clean stacks by up to 0.04 eV (4% of a shift of 1 eV), and a 4 × 4 mesh of k-points by up to 0.01. A shift between two layers includes this model's interface dipole. Its error can only be judged from the band offsets, which have the functional's own error too. Over this study's defects the size checks average 0.02, 0.03 and 0.07 eV at charges 0, ±1 and ±2 (about 9, 3 and 6% of the initial-state changes), though far-reaching forms have none. At ±3 and ±4, where few have one, the correction for the defect's images averages 0.4 eV (25%). No higher charge has one, so those are the least sure. ", "conventions": "A shift is positive where the binding energy is higher, and counts from a layer's mean line in the clean stack: O 1s from that of the amorphous SiO₂ and Si 2p from that of the Si. A mean line is that of the layer's regular inner atoms, with their mean initial state and the mean screening of up to three of them. A shift's initial-state part is that of the core's Kohn–Sham level in the ground state, and its final-state part is the rest, which comes from how the hole is screened. Each binding energy is calculated as a difference from the same line in a gas, and put on an absolute scale by the measured O 1s at 539.9 eV in H₂O (as given in Huang, J. Chem. Theory Comput., 20, 7990, 2024) and Si 2p at 107.3 eV in SiH₄ (as given in Ozaki, arXiv:1607.05544, 2016). A shift uses no measured value. The valence edge of Si is its bulk's, at the layer's middle in the clean stack, in each functional's own bands, and a crystal's includes spin–orbit coupling. Its distance from this cell's last filled level is our DFT code's, with r²SCAN's for PBEsol. A measurement from the Fermi level is higher by that level's height over the edge. An IAO charge is an atom's charge in our DFT code's intrinsic atomic orbitals, in HSE06, without the hole. Atoms keep their numbers in the clean stack. A depth counts from the plane that divides two layers, which an interface's own atoms can lie on either side of. Both interfaces are Si(001) under nitrided SiO₂. Added atoms follow the last. A change is an atom's binding energy with the defect, less its own in the clean stack. Places in Å count from the defect's centre, with z across the layers.", "mean_lines_of_the_clean_stack": [{"line": "Si 2p", "layer": "Si", "inner_atoms": 90, "of_which_a_hole_counts_in_the_mean": 1, "shift_eV": "the zero", "Si 2p binding energy from the valence edge of Si, eV": {"HSE06": 99.14, "r²SCAN": 99.28, "PBEsol": 99.6}, "standard_deviation_of_their_initial_state_shifts_in_PBEsol_eV": 0.07, "slope_of_the_layer's_initial_state_shifts_along_z_in_PBEsol_eV_per_nm": 0.01, "part of the line that is screening by the other layers, in the continuum model, eV": 0.02}, {"line": "Si 2p", "layer": "amorphous SiO₂", "inner_atoms": 15, "of_which_a_hole_counts_in_the_mean": 3, "shift_eV": {"HSE06": 4.03, "r²SCAN": 4.15, "PBEsol": 3.76}, "Si 2p binding energy from the valence edge of Si, eV": {"HSE06": 103.17, "r²SCAN": 103.43, "PBEsol": 103.36}, "standard_deviation_of_their_initial_state_shifts_in_PBEsol_eV": 0.15, "slope_of_the_layer's_initial_state_shifts_along_z_in_PBEsol_eV_per_nm": -0.05, "part of the line that is screening by the other layers, in the continuum model, eV": -0.24}, {"line": "O 1s", "layer": "amorphous SiO₂", "inner_atoms": 36, "of_which_a_hole_counts_in_the_mean": 3, "shift_eV": "the zero", "O 1s binding energy from the valence edge of Si, eV": {"HSE06": 532.2, "r²SCAN": 532.53, "PBEsol": 532.69}, "standard_deviation_of_their_initial_state_shifts_in_PBEsol_eV": 0.14, "slope_of_the_layer's_initial_state_shifts_along_z_in_PBEsol_eV_per_nm": -0.05, "part of the line that is screening by the other layers, in the continuum model, eV": -0.22}], "the_same_atoms_in_the_clean_stack": [{"atom": "Si129", "place": "1.3 Å into the Si from interface 1", "bonds_angstrom": {"O240": 1.677, "Si118": 2.355, "Si119": 2.355, "Si128": 2.515}, "iao_charge": 0.53, "Si 2p shift, eV": {"HSE06": 1.1, "r²SCAN": 1.1, "PBEsol": 0.98}, "parts_of_PBEsol's_shift_eV": {"initial_state": 0.73, "final_state": 0.25}}, {"atom": "Si128", "place": "1.2 Å into the Si from interface 1", "bonds_angstrom": {"N142": 1.764, "Si117": 2.351, "Si112": 2.376, "Si129": 2.515}, "iao_charge": 0.41, "Si 2p shift, eV": {"HSE06": 0.82, "r²SCAN": 0.82, "PBEsol": 0.72}, "parts_of_PBEsol's_shift_eV": {"initial_state": 0.52, "final_state": 0.2}}, {"atom": "O240", "place": "0.2 Å into the amorphous SiO₂ from interface 1", "bonds_angstrom": {"Si174": 1.623, "Si129": 1.677}, "bond_angles_degrees": [132], "iao_charge": -0.9, "O 1s shift, eV": {"HSE06": -0.76, "r²SCAN": -0.8, "PBEsol": -0.79}, "parts_of_PBEsol's_shift_eV": {"initial_state": 0.23, "final_state": -1.02}}], "with_the_defect": [{"charge": "0", "net_spin_moment_mu_B": 0, "Fermi levels at which our DFT code's HSE06 has it lowest of the charges that stayed at the defect, in eV over the valence edge of Si where that layer comes nearest, in a gap of 1.13 eV": [0.0, 1.13], "place": "1.0 Å into the Si from interface 1", "new_bonds_angstrom": {"Si128–O264": 1.69, "Si129–H263": 1.52, "O264–H265": 0.96}, "broken_bonds_angstrom": {"Si128–Si129": 4.01}, "atoms_with_a_hole": [{"atom": "O264", "which": "added", "place": "0.9 Å into the Si from interface 1", "bonds_angstrom": {"H265": 0.961, "Si128": 1.688}, "bond_angles_degrees": [110], "iao_charge": -0.82, "O 1s shift, eV": {"HSE06": -0.37, "r²SCAN": -0.39, "PBEsol": -0.43}, "parts_of_PBEsol's_shift_eV": {"initial_state": 0.46, "final_state": -0.89}}, {"atom": "Si129", "which": "bonded to the added H", "place": "1.3 Å into the Si from interface 1", "bonds_angstrom": {"H263": 1.521, "O240": 1.653, "Si118": 2.332, "Si119": 2.338}, "iao_charge": 0.74, "Si 2p shift, eV": {"HSE06": 1.21, "r²SCAN": 1.23, "PBEsol": 1.05}, "parts_of_PBEsol's_shift_eV": {"initial_state": 0.62, "final_state": 0.43}, "change_eV": {"HSE06": 0.12, "r²SCAN": 0.13, "PBEsol": 0.08}, "parts_of_PBEsol's_change_eV": {"initial_state": -0.11, "final_state": 0.19}}, {"atom": "Si128", "which": "bonded to the added O", "place": "1.2 Å into the Si from interface 1", "bonds_angstrom": {"O264": 1.688, "N142": 1.745, "Si117": 2.332, "Si112": 2.36}, "iao_charge": 0.9, "Si 2p shift, eV": {"HSE06": 1.51, "r²SCAN": 1.54, "PBEsol": 1.35}, "parts_of_PBEsol's_shift_eV": {"initial_state": 0.81, "final_state": 0.54}, "change_eV": {"HSE06": 0.7, "r²SCAN": 0.73, "PBEsol": 0.63}, "parts_of_PBEsol's_change_eV": {"initial_state": 0.3, "final_state": 0.33}}, {"atom": "O240", "which": "1.9 Å from the defect's centre", "place": "0.3 Å into the amorphous SiO₂ from interface 1", "bonds_angstrom": {"Si174": 1.613, "Si129": 1.653}, "bond_angles_degrees": [148], "iao_charge": -0.91, "O 1s shift, eV": {"HSE06": -0.62, "r²SCAN": -0.64, "PBEsol": -0.64}, "parts_of_PBEsol's_shift_eV": {"initial_state": 0.21, "final_state": -0.85}, "change_eV": {"HSE06": 0.14, "r²SCAN": 0.16, "PBEsol": 0.15}, "parts_of_PBEsol's_change_eV": {"initial_state": -0.02, "final_state": 0.17}}], "near_atoms_angstrom": {"O264": [0.35, -0.88, 0.1], "H265": [0.77, -0.64, 0.94], "Si129": [-0.63, 1.3, -0.32], "O240": [-0.7, 1.23, 1.33], "Si119": [1.4, 1.46, -1.47], "Si128": [0.59, -2.52, -0.23], "Si118": [-2.31, 0.24, -1.56], "O228": [-1.36, -1.1, 2.34], "Si174": [-1.28, 0.51, 2.65], "H263": [-1.08, 2.74, -0.49], "Si110": [1.97, -0.4, -2.81], "N142": [0.33, -3.2, 1.36], "Si157": [-1.14, -2.72, 2.18], "Si112": [2.6, -2.24, -1.43], "Si117": [-1.14, -3.26, -1.6], "O252": [3.85, 0.18, 0.32], "Si109": [0.81, 3.28, -2.85], "Si106": [-2.94, 2.09, -2.84], "Si160": [1.57, -3.87, 2.36], "Si126": [-1.72, 4.76, -0.19], "H132": [1.2, -4.93, -0.01], "Si165": [-1.24, 4.46, 2.11], "O195": [2.96, -3.96, 1.53], "Si120": [0.14, 5.1, -1.54], "Si115": [-3.5, 3.89, -1.43]}, "PBEsol's initial-state changes of the near atoms' lines, with no hole, eV": {"Si129 2p": -0.11, "O240 1s": -0.02, "Si119 2p": -0.09, "Si128 2p": 0.3, "Si118 2p": -0.01, "O228 1s": 0.1, "Si174 2p": 0.04, "Si110 2p": 0.08, "N142 1s": -0.04, "Si157 2p": 0.17, "Si112 2p": -0.08, "Si117 2p": 0.01, "O252 1s": 0.06, "Si109 2p": -0.16, "Si106 2p": -0.11, "Si160 2p": -0.07, "Si126 2p": -0.07, "Si165 2p": -0.01, "O195 1s": 0.03, "Si120 2p": -0.03, "Si115 2p": -0.08}}], "agreement_of_the_functionals_on_the_changes": {"margin": 0.1, "all methods": {"on_each_atom's_sign": {"agree": 2, "disagree": 0, "too_close_to_tell": 1}, "on_each_pair's_order": {"agree": 2, "disagree": 0, "too_close_to_tell": 1}}, "r²SCAN against HSE06": {"on_each_atom's_sign": {"agree": 3, "disagree": 0}, "on_each_pair's_order": {"agree": 2, "disagree": 0, "too_close_to_tell": 1}, "mean_difference": 0.02, "mean_absolute_difference_as_percent_of_the_mean_size": 6.3, "mean_absolute_difference_in_changes_between_atoms_as_percent_of_their_mean_size": 3.4}, "PBEsol against HSE06": {"on_each_atom's_sign": {"agree": 2, "disagree": 0, "too_close_to_tell": 1}, "on_each_pair's_order": {"agree": 2, "disagree": 0, "too_close_to_tell": 1}, "mean_difference": -0.0333, "mean_absolute_difference_as_percent_of_the_mean_size": 12.5, "mean_absolute_difference_in_changes_between_atoms_as_percent_of_their_mean_size": 13.8}}, "median minutes for one hole on 32 CPUs, with each functional starting from the last one's orbitals": {"PBEsol": 4.2, "r²SCAN": 5.4, "HSE06": 23.0}, "run_times": ["single points of the ground state in VASP, in PBEsol, then r²SCAN, then HSE06, 2 runs (262 to 265 atoms): 2,719 to 2,993 s each on 32 vCPUs (AMD EPYC).", "single points with a core hole in VASP, in PBEsol, then r²SCAN, then HSE06, 14 runs (262 to 265 atoms): 1,313 to 2,740 s each on 32 vCPUs (AMD EPYC, Intel Xeon)."]}